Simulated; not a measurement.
{"formula": "CuRuF7", "space_group": "Imma", "property": "lattice thermal conductivity", "of": {"temperature_K": 600}, "method": {"name": "the phonons' Boltzmann equation with three-phonon, four-phonon and isotope scattering but none by spins, and wave-like tunnelling between branches, on forces from r²SCAN", "program": "The DFT code, phono3py 4.13 and FourPhonon 1.3, with our own scripts for the force constants", "known_error": "In our tests near 300 K, some in PBEsol, crystals that were too anharmonic for this method or had imaginary modes came out at 0.3 to 4 times the measured value."}, "notes": ["The crystal is taken as perfectly ordered, and any mixing of its elements on one kind of site, as in a solid solution, would usually lower the conductivity, and greatly if their masses differ widely.", "An element's sites are numbered in the order in which the structure lists them.", "Wavevectors q are in the reciprocal axes of the conventional cell. After ≡ comes the shortest equivalent one.", "The remaining notes are on the crystal's structure and ground state.", "r²SCAN can choose the wrong magnetic order, or give one to a crystal that really has none."], "caution": "Some of these results are doubtful; see the notes after them.", "values": {"conductivity_W_per_m_K": null}, "structure": {"cell": {"a": 7.013, "b": 11.051, "c": 6.851}, "sites": [["Cu", "4c", 0.25, 0.25, 0.25], ["Ru", "4a", 0, 0, 0], ["F", "4e", 0, 0.25, 0.3334], ["F", "8h", 0, 0.0315, 0.7361], ["F", "16j", 0.1894, 0.1193, 0.0385]], "relaxed_in": "r²SCAN", "starting_structure": "a guess, made by putting other elements into another crystal's structure, and relaxing or resizing it with learned potentials"}, "ground_state": {"method": "r²SCAN", "program": "dft", "energy_above_hull_meV_per_atom": 0, "magnetic_order": "antiferromagnetic"}, "notes_on_the_results": {"notes": ["The conductivity isn't settled, since at 600 K the calculated widths of its phonons are on average 29.1% of their frequencies, counting none as over 100%, and we trust this perturbation theory only up to 8%. Without four-phonon scattering, whose calculated rates are unsure once they are so high, the mean width would be 8.5%. The fitted force constants give no imaginary phonon.", "The solution itself came to 0.91 W/(m K), as a mean over directions. That and the figures below may be far off, and count as no values. In our tests, crystals that were too anharmonic mostly came out at 0.4 to 0.9 times their measured conductivities, but CuI at 4 times. The force constants were fitted to the forces in 78 randomly displaced supercells, with Born charges found by perturbation theory with PBEsol+U, on the crystal as relaxed in that, with a U of 7 eV on Cu and 3.5 eV on Ru.", "By direction, the solution came to 0.94 W/(m K) along a, 0.84 along b and 0.95 along c.", "The forces are those of the antiferromagnetic state that was calculated, at 0 K. Its spins then have less symmetry than the crystal, so the fit averages the force constants over their domains, and misses the harmonic forces by 0.8%. Heat that the spins carry is left out, and so is their scattering of phonons. That scattering would lower the lattice's part, above all where the spins are disordered. In our test at 300 K, MnF₂, MnO and MnTe, and NiO and Fe₂O₃ with a U, came out at 0.7 to 1.4 times their measured conductivities, but Cr₂O₃ at 3.4 times.", "The heat capacity is 2.65 MJ/(m³ K). In displacements as large as classical thermal motion's, the cubic forces are 26% of the harmonic ones. The strongest bonds set that figure, which says little of a loosely held atom. Over all the modes, most of which carry little heat, the phonons' widths are on average 29.1% of their frequencies, and would be 8.5% without four-phonon scattering. Four-phonon collisions make 45% of the scattering of those that carry the heat.", "Half of the heat is carried by phonons below 115 cm⁻¹, and nine tenths below 551, in a spectrum that reaches 737 and whose widest gap runs from 416 to 504. Half is carried by free paths of over 0.48 nm, in modes that hold 2.6% of the heat capacity. Half is carried by phonons that are faster than 2.0 km/s, and half by those that live longer than 0.19 ps. These medians follow whichever modes still carry the heat, so more scattering can raise them.", "By frequency, in steps of 100 cm⁻¹ from zero, the shares of the heat are 48, 12, 10, 14, 3, 7 and 5%, with 1% above 700. By branch, counted from the lowest at each wavevector, the first 6 carry 7, 15, 22, 1, 0 and 0%, and the other 48 together 54%.", "These are the 8 modes with the largest shares of the heat on this mesh of 490 wavevectors, each with its number of equivalent wavevectors, its frequency, speed and lifetime, and their joint share: branch 3 at q = (1/7, 0, 0), ×2, 32 cm⁻¹, 4.3 km/s, 5.2 ps, 6.6%; branch 3 at q = (1/7, 0, 1/7), ×4, 36 cm⁻¹, 3.8 km/s, 2.3 ps, 4.0%; branch 3 at q = (0, 1/5, 0), ×2, 24 cm⁻¹, 3.7 km/s, 2.9 ps, 2.3%; branch 2 at q = (0, 1/5, 0), ×2, 12 cm⁻¹, 2.1 km/s, 8.4 ps, 2.1%; branch 2 at q = (1/7, 1/5, 0), ×4, 22 cm⁻¹, 2.4 km/s, 2.9 ps, 1.9%; branch 3 at q = (1/7, 1/5, 1/7), ×8, 39 cm⁻¹, 3.1 km/s, 0.94 ps, 1.8%; branch 3 at q = (0, 1/5, 1/7), ×4, 28 cm⁻¹, 3.1 km/s, 1.6 ps, 1.8%; branch 3 at q = (1/7, 1/5, 0), ×4, 36 cm⁻¹, 3.5 km/s, 1.1 ps, 1.5%. The modes nearest Γ also stand for the longer waves that the mesh misses, so their shares, and those of the lowest frequencies, depend on the mesh. The four-phonon rates are sampled at random, so the lifetime and share of a mode that is scattered mostly that way can be far off.", "It would be 33% higher without four-phonon scattering, the same with one isotope of each element, and the same by relaxation times, which treat every collision as resisting the flow. Tunnelling between modes gives 80% of it, or 0.73 W/(m K), which is left out of the shares of the heat above. Our own correction for the longest sound waves, which phono3py's mesh samples poorly, gives 2% of the conductivity. In grains of 100 nm, whose walls scatter every phonon, it is 0.90 W/(m K), or 99% as much. That includes 0.73 W/(m K) of tunnelling, which was calculated again with the walls' scattering added to the modes' widths. Of the heat in those grains, tunnelling aside, half is carried below 127 cm⁻¹ and nine tenths below 554, and the lowest three branches carry 43%. With tunnelling, the conductivity within such a grain is 0.93 W/(m K) along a, 0.83 along b and 0.95 along c. Tunnelling isn't calculated again for the mean values without four-phonon scattering and with one isotope of each element, but is held at 0.73 W/(m K).", "By the fitted force constants, the lowest optical mode at Γ is 54 cm⁻¹, with 45% of its kinetic energy on F (25% on F3 and 15% on F2), 41% on Ru and 14% on Cu; and the lowest mode of the waves that double the cell, at the zone-boundary point q = (0, 0, 1) ≡ (0, 1, 0), is 17 cm⁻¹, moving the atoms mostly along c, with 51% of its kinetic energy on F (32% on F3 and 18% on F2) and 49% on Ru. Under 40 cm⁻¹ the fit can be off by tens of cm⁻¹, and can hide a weak instability. A mode can be low because its atoms are heavy, so these shares needn't show which atom is held most loosely.", "At 600 K its phonons are strongly damped. Heat then also shifts their frequencies, which is left out, and can change the value by a third or more.", "In its harmonic spectrum, by frozen waves, a mode at Γ or on the zone's boundary is too soft, beside the calculation's noise, to be sure of its frequency or that it's real.", "The remaining notes are on the crystal's structure and ground state.", "In its magnetic order, a distortion strains the crystal by up to 0.7% and shifts atoms by up to 0.03 Å, which is averaged out in the structure that is given.", "Without a U, the gap in r²SCAN of a compound with moments on an open d shell can be several times too narrow.", "The ground state leaves out spin–orbit coupling, which is strong on Ru, and can change or remove the moments, and with them the order and any gap."]}, "run_times": {"this_property": ["Drawing of randomly displaced supercells: 2 s on 4 vCPUs (AMD EPYC).", "r²SCAN single point, 82 runs (spin-polarised): from 20 s (54 atoms, 9 k-points) to 92 s (90 atoms, 16 k-points) on 16 vCPUs, summing to 56 min.", "PBEsol+U single point, 4 runs (18 atoms, spin-polarised): from 14 s (24 k-points, light settings) to 17 s (32 k-points) on 4 vCPUs (AMD EPYC), summing to 60 s.", "PBEsol+U single point (18 atoms, 144 k-points, spin-polarised): 23 s on 16 vCPUs (AMD EPYC).", "PBEsol+U search for the lowest filling of the orbitals, 2 runs (18 atoms, spin-polarised, light settings): 13 s (2×2×2 k-mesh) and 16 s (16 k-points) on 4 vCPUs (AMD EPYC).", "PBEsol+U relaxation, 2 runs (18 atoms, spin-polarised): 11 s (48 k-points, 2 steps) and 19 s (32 k-points, 8 steps) on 16 vCPUs (AMD EPYC).", "PBEsol+U single point with band energies, 3 runs (18 atoms, 144 k-points, spin-polarised): from 19 s (bands at 17 k-points) to 34 s (bands at 117 k-points) on 16 vCPUs (AMD EPYC), summing to 87 s.", "PBEsol+U DFPT permittivity and Born charges with their ground state (18 atoms, 60 k-points, further k-points of its own for the field's response, spin-polarised): 68 s on 16 vCPUs (AMD EPYC).", "phono3py and FourPhonon, phonon Boltzmann transport with three-phonon scattering and randomly sampled four-phonon processes, after a fit of force constants to given forces (18 atoms, 490 three-phonon q-points): 4.9 min on 16 vCPUs (AMD EPYC).", "Together these used 17 vCPU-hours."]}}